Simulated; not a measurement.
{"material": "amorphous Al₀.₈Sc₀.₂O₁.₅ on monolayer WSe₂", "family": "amorphous insulators on monolayer channels", "design": {"channel": "WSe2", "host": "Al", "guest": "Sc", "share": 0.2, "nitrogen": 0}, "what": "one periodic stack of amorphous Al₀.₈Sc₀.₂O₁.₅ and monolayer WSe₂, with two interfaces", "formula": "Al45Sc11W12H8O88Se24", "method": "A stack is periodic, with one perfect trigonal prismatic sheet of 12 formula units between the two faces of a film of the insulator. The film was melted and quenched alone by the learned potential PET-MAD, with every mass set to 25 u, and four hydrogens on each face, which extra anions balance (two H₂O in an oxide). Restraints kept it within 21 Å, the anions apart, and each hydrogen on an anion near its face. That potential, with D3's dispersion, laid the sheet on the film and set the stack's height. Then r²SCAN+rVV10 relaxed its atoms for up to about eight steps at Γ, and r²SCAN at one other k-point lined up the sheet and the film's middle by the potentials at their atoms. The insulator's edges are medians over 6 cells of the glass alone, which PET-MAD quenched and r²SCAN relaxed. They are from PBE0 with 1/ε∞ of exact exchange, in one snapshot of PET-MAD's zero-point and 300 K vibrations. The sheet is cut from the 2H crystal, as r²SCAN+rVV10 relaxes that. Its edges are the free sheet's in HSE06, each moved as spin–orbit coupling moves r²SCAN's. The code is our DFT code, but for the crystal, the spin–orbit shifts and the glass's ε∞, which are VASP's.", "check_against_measurements": {"summary": "This method failed its check, against 20 barriers for holes by photoemission on MoS₂ and WS₂ of one or more layers. A change of insulator was 1.31 eV off (root mean square), where 0.5 was allowed and predicting no change gives 1.28. The values were 1.0 eV off, and the worst, one each of TiO₂ and ZnO, 2.5 eV. Three changes of channel on silica were 0.95 eV off, against 0.57. Six conduction edges by internal photoemission were from 0.4 eV too low to 1.4 eV too high. These figures are from before hydrogen was tethered to the anions in the melt. The channel's gap, which the barrier for electrons subtracts, is unchecked, as are the density, the permittivity and the bonds.", "properties": {}}, "caveats": ["The barriers rest on the dipoles of the film's faces, which the potential and the assumed amount of hydrogen set, and the standard errors leave that out. The potential feels no long-range field, and nothing keeps a film unpolarised. So a stack's barriers are for the film's middle, between faces whose own can differ by 2 eV. An insulator that is grown on a sheet may meet it quite differently, and its screening of the sheet's gap isn't included.", "A stack has a gap if r²SCAN gives it over 0.3 eV at its one k-point. The others are averaged in, and the mean is unsound if they are the majority.", "By our own rule, a cell is partly crystallised if its cations' strongest Bragg peak is over half a perfect crystal's. Glassy ones have 0.15 to 0.4 of it, and some lie between.", "The hybrid's gaps of these glasses can miss those of real films by about 2 eV either way. Silica's is 9.9 eV against a measured 8.9 (Afanas'ev and Stesmans, 2000).", "The quick quench leaves defects in some films, such as molecules of water, or silicon with under four anions."], "this_stack": {"electron_barrier_ev": 1.796, "hole_barrier_ev": 3.421, "r2scan_gap_at_one_k_point_ev": 2.281}, "mean_of_all_stacks": {"electron_barrier_ev": 1.637, "hole_barrier_ev": 3.582, "percent_with_a_gap": 100.0}, "partly_crystallised": false, "strongest_bragg_peak_of_the_cations": 0.183, "closest_pair_across_without_hydrogen": {"atoms": "Se–O", "angstrom": 2.91}, "hydrogens_on_no_anion": 0, "oxygens_with_two_or_more_hydrogens": 0, "quench_ps": 15.0, "structure_from_learned_potential": {"lattice_angstrom": [[11.424, 0.0, 0.0], [-5.712, 9.894, 0.0], [0.0, 0.0, 26.469]], "sites_fractional": [["W", 0.1691, 0.6708, 0.0573], ["Se", 0.8352, 0.3371, 0.9944], ["Se", 0.8351, 0.3372, 0.1198], ["W", 0.3368, 0.0036, 0.0568], ["Se", 0.0025, 0.6707, 0.9944], ["Se", 0.0023, 0.6707, 0.1202], ["W", 0.1689, 0.171, 0.0574], ["Se", 0.8351, 0.8377, 0.995], ["Se", 0.8363, 0.8383, 0.1205], ["W", 0.3353, 0.5044, 0.0577], ["Se", 0.0017, 0.1704, 0.9948], ["Se", 0.0024, 0.1711, 0.1196], ["W", 0.5022, 0.8372, 0.0571], ["Se", 0.1692, 0.5041, 0.9943], ["Se", 0.168, 0.504, 0.1204], ["W", 0.5015, 0.3373, 0.0577], ["Se", 0.1686, 0.0039, 0.9945], ["Se", 0.1703, 0.0035, 0.1189], ["W", 0.669, 0.6717, 0.0578], ["Se", 0.3345, 0.3374, 0.9954], ["Se", 0.3348, 0.3371, 0.1205], ["W", 0.8344, 0.0035, 0.0575], ["Se", 0.5023, 0.67, 0.9946], ["Se", 0.5022, 0.6714, 0.1205], ["W", 0.6686, 0.1701, 0.0571], ["Se", 0.3358, 0.8368, 0.9941], ["Se", 0.3358, 0.8374, 0.1201], ["W", 0.8363, 0.5044, 0.0573], ["Se", 0.5027, 0.1719, 0.9944], ["Se", 0.5023, 0.1704, 0.12], ["W", 0.0015, 0.8365, 0.0573], ["Se", 0.6695, 0.5053, 0.9954], ["Se", 0.6691, 0.5041, 0.1203], ["W", 0.0021, 0.3382, 0.0572], ["Se", 0.6691, 0.0033, 0.9937], ["Se", 0.6684, 0.0041, 0.1202], ["Al", 0.6101, 0.514, 0.7543], ["O", 0.717, 0.6589, 0.7951], ["Al", 0.3264, 0.6942, 0.3345], ["Al", 0.0187, 0.1604, 0.3457], ["O", 0.2927, 0.6883, 0.3993], ["Al", 0.9405, 0.0347, 0.7303], ["O", 0.229, 0.2374, 0.6123], ["O", 0.2718, 0.1261, 0.7986], ["Al", 0.3031, 0.1458, 0.3574], ["Al", 0.2047, 0.8738, 0.6668], ["O", 0.2026, 0.2885, 0.4869], ["O", 0.5154, 0.3967, 0.4873], ["O", 0.3495, 0.2571, 0.6982], ["O", 0.7644, 0.8564, 0.7204], ["O", 0.3018, 0.1751, 0.4236], ["O", 0.5821, 0.9881, 0.7322], ["Al", 0.4416, 0.1082, 0.5334], ["O", 0.2979, 0.1275, 0.5212], ["O", 0.0176, 0.3091, 0.6439], ["Al", 0.534, 0.3436, 0.8443], ["O", 0.7044, 0.7751, 0.6288], ["O", 0.713, 0.9352, 0.8127], ["O", 0.6671, 0.3121, 0.4027], ["Al", 0.8451, 0.8177, 0.6661], ["O", 0.7529, 0.729, 0.3217], ["O", 0.7966, 0.2307, 0.5703], ["O", 0.009, 0.4081, 0.757], ["O", 0.7125, 0.4427, 0.8374], ["Sc", 0.8235, 0.4992, 0.4316], ["Al", 0.6, 0.1495, 0.4294], ["O", 0.7575, 0.6402, 0.4491], ["O", 0.2181, 0.6894, 0.7569], ["O", 0.4693, 0.7212, 0.5978], ["O", 0.7933, 0.4666, 0.6141], ["O", 0.1879, 0.8857, 0.4895], ["Al", 0.1189, 0.9787, 0.7779], ["Al", 0.5786, 0.6464, 0.592], ["Al", 0.1127, 0.5942, 0.4136], ["O", 0.4832, 0.8165, 0.4807], ["O", 0.4558, 0.2259, 0.3262], ["O", 0.9831, 0.9814, 0.4921], ["Al", 0.8194, 0.6205, 0.8361], ["O", 0.3952, 0.9188, 0.8003], ["Sc", 0.1665, 0.0971, 0.6695], ["O", 0.6416, 0.0187, 0.6419], ["O", 0.9619, 0.8393, 0.3967], ["Al", 0.1747, 0.5198, 0.7765], ["Al", 0.7131, 0.0637, 0.778], ["O", 0.5403, 0.4765, 0.6078], ["Sc", 0.9652, 0.4452, 0.3278], ["Al", 0.6694, 0.0624, 0.5794], ["O", 0.2774, 0.5003, 0.6606], ["O", 0.7096, 0.1159, 0.4668], ["O", 0.0493, 0.0288, 0.2235], ["O", 0.1168, 0.1605, 0.7392], ["Sc", 0.1145, 0.9526, 0.5451], ["O", 0.4963, 0.0037, 0.561], ["O", 0.1019, 0.6626, 0.3498], ["O", 0.9556, 0.6145, 0.8068], ["O", 0.8435, 0.1901, 0.2178], ["O", 0.0023, 0.1559, 0.4086], ["Al", 0.9028, 0.7427, 0.3429], ["Al", 0.5872, 0.5729, 0.4716], ["O", 0.7559, 0.2935, 0.3035], ["Al", 0.0445, 0.9947, 0.2866], ["Al", 0.1334, 0.719, 0.808], ["O", 0.8619, 0.1321, 0.7354], ["O", 0.0237, 0.5261, 0.5835], ["Al", 0.7124, 0.3799, 0.6724], ["Sc", 0.6546, 0.4434, 0.5496], ["Al", 0.0333, 0.1515, 0.47], ["O", 0.1533, 0.9386, 0.7176], ["O", 0.4409, 0.7283, 0.7165], ["Sc", 0.2394, 0.6248, 0.6112], ["O", 0.8348, 0.3321, 0.6784], ["O", 0.5072, 0.7841, 0.3396], ["Al", 0.1866, 0.8358, 0.3348], ["O", 0.2085, 0.4544, 0.5676], ["Al", 0.9671, 0.6437, 0.6178], ["Al", 0.5179, 0.9422, 0.325], ["O", 0.9069, 0.7119, 0.6629], ["Al", 0.3456, 0.271, 0.4799], ["O", 0.9635, 0.9949, 0.6664], ["O", 0.9488, 0.9336, 0.7835], ["O", 0.4974, 0.1695, 0.8449], ["Al", 0.3879, 0.5544, 0.7118], ["O", 0.3723, 0.9237, 0.6858], ["O", 0.5559, 0.0721, 0.3692], ["Al", 0.1522, 0.4046, 0.5071], ["O", 0.9687, 0.2657, 0.3144], ["Sc", 0.1052, 0.6885, 0.5185], ["Sc", 0.8243, 0.4046, 0.7827], ["O", 0.5419, 0.5644, 0.7079], ["O", 0.7829, 0.3925, 0.4975], ["O", 0.0145, 0.6358, 0.4528], ["Sc", 0.4292, 0.2891, 0.6289], ["O", 0.8593, 0.7252, 0.8872], ["Sc", 0.6077, 0.8421, 0.6752], ["O", 0.1683, 0.5884, 0.8394], ["Al", 0.4631, 0.8311, 0.5482], ["O", 0.339, 0.8495, 0.3084], ["Al", 0.393, 0.8416, 0.7437], ["O", 0.5322, 0.2554, 0.5686], ["Sc", 0.7203, 0.8656, 0.3436], ["Al", 0.3711, 0.6605, 0.4506], ["Al", 0.3446, 0.0275, 0.8201], ["O", 0.9811, 0.269, 0.4992], ["Al", 0.949, 0.2915, 0.7064], ["O", 0.6789, 0.011, 0.2986], ["Al", 0.2816, 0.0116, 0.4443], ["O", 0.2801, 0.4508, 0.7624], ["O", 0.8423, 0.5592, 0.346], ["O", 0.1619, 0.8831, 0.8233], ["O", 0.4551, 0.0815, 0.4667], ["O", 0.6381, 0.6345, 0.5331], ["Al", 0.6632, 0.9355, 0.476], ["O", 0.4726, 0.3842, 0.896], ["O", 0.2842, 0.747, 0.5522], ["O", 0.4556, 0.5758, 0.4425], ["O", 0.472, 0.38, 0.7885], ["O", 0.1946, 0.5531, 0.4733], ["Al", 0.826, 0.2654, 0.5034], ["O", 0.7228, 0.2131, 0.7994], ["O", 0.1352, 0.706, 0.6478], ["Al", 0.8069, 0.175, 0.2816], ["Al", 0.6099, 0.2426, 0.341], ["O", 0.5617, 0.2221, 0.6669], ["Al", 0.8663, 0.8332, 0.4473], ["O", 0.0021, 0.7496, 0.562], ["O", 0.9096, 0.0034, 0.3154], ["O", 0.6745, 0.9394, 0.5422], ["O", 0.1637, 0.1397, 0.325], ["O", 0.2065, 0.9835, 0.6179], ["Al", 0.2998, 0.2752, 0.7597], ["O", 0.7402, 0.8801, 0.4322], ["Al", 0.5409, 0.0624, 0.6803], ["O", 0.7155, 0.4515, 0.7312], ["Al", 0.9029, 0.3688, 0.6125], ["O", 0.0539, 0.8474, 0.3029], ["O", 0.9683, 0.433, 0.3988], ["O", 0.2583, 0.9716, 0.3779], ["Al", 0.7674, 0.8322, 0.7879], ["Al", 0.1837, 0.3584, 0.6218], ["O", 0.2099, 0.5377, 0.3065], ["H", 0.2355, 0.4763, 0.2924], ["H", 0.7533, 0.5251, 0.3316], ["H", 0.1162, 0.0285, 0.2017], ["H", 0.9032, 0.1572, 0.2083], ["H", 0.9505, 0.7969, 0.8918], ["H", 0.535, 0.4321, 0.9228], ["H", 0.5812, 0.1704, 0.8316], ["H", 0.1289, 0.5397, 0.8702]]}, "structure_after_r2scan": {"lattice_angstrom": [[11.424, 0.0, 0.0], [-5.712, 9.894, 0.0], [0.0, 0.0, 26.469]], "sites_fractional": [["W", 0.1754, 0.7501, 0.0501], ["Se", 0.8415, 0.4154, 0.987], ["Se", 0.842, 0.4158, 0.1141], ["W", 0.3432, 0.0818, 0.0498], ["Se", 0.0087, 0.7491, 0.9871], ["Se", 0.0078, 0.7497, 0.113], ["W", 0.1755, 0.2505, 0.0502], ["Se", 0.8414, 0.9163, 0.9866], ["Se", 0.842, 0.9161, 0.1132], ["W", 0.3425, 0.5834, 0.0509], ["Se", 0.0086, 0.2501, 0.9872], ["Se", 0.0089, 0.2498, 0.113], ["W", 0.5092, 0.9159, 0.0499], ["Se", 0.1757, 0.5827, 0.9876], ["Se", 0.1751, 0.5836, 0.1135], ["W", 0.5081, 0.4154, 0.0506], ["Se", 0.1764, 0.0839, 0.9869], ["Se", 0.1769, 0.083, 0.1118], ["W", 0.6755, 0.7497, 0.0499], ["Se", 0.3413, 0.4179, 0.9881], ["Se", 0.342, 0.416, 0.1139], ["W", 0.8416, 0.0824, 0.0501], ["Se", 0.5084, 0.7489, 0.9869], ["Se", 0.51, 0.7506, 0.1135], ["W", 0.6763, 0.2495, 0.0507], ["Se", 0.3426, 0.9156, 0.9865], ["Se", 0.3429, 0.9158, 0.1131], ["W", 0.8415, 0.5814, 0.05], ["Se", 0.5104, 0.2495, 0.9878], ["Se", 0.5085, 0.2485, 0.1135], ["W", 0.008, 0.9162, 0.0497], ["Se", 0.6733, 0.581, 0.987], ["Se", 0.6757, 0.5832, 0.1132], ["W", 0.0079, 0.4165, 0.0505], ["Se", 0.6755, 0.0833, 0.9868], ["Se", 0.6749, 0.082, 0.1133], ["Al", 0.6066, 0.495, 0.7513], ["O", 0.7126, 0.6364, 0.7903], ["Al", 0.3291, 0.674, 0.3359], ["Al", 0.0178, 0.14, 0.3461], ["O", 0.2921, 0.6662, 0.4006], ["Al", 0.9398, 0.0171, 0.7329], ["O", 0.2263, 0.2167, 0.6139], ["O", 0.2708, 0.1064, 0.7989], ["Al", 0.3023, 0.1255, 0.3597], ["Al", 0.2049, 0.855, 0.6691], ["O", 0.2011, 0.2674, 0.4878], ["O", 0.5148, 0.3757, 0.49], ["O", 0.3484, 0.2336, 0.6992], ["O", 0.7693, 0.8388, 0.7257], ["O", 0.3017, 0.1536, 0.426], ["O", 0.5827, 0.9688, 0.7349], ["Al", 0.44, 0.0853, 0.5357], ["O", 0.2979, 0.1079, 0.5242], ["O", 0.0157, 0.2879, 0.6465], ["Al", 0.5296, 0.3282, 0.8447], ["O", 0.7021, 0.7547, 0.6335], ["O", 0.7133, 0.9171, 0.8152], ["O", 0.6653, 0.2917, 0.4058], ["Al", 0.8441, 0.7967, 0.6703], ["O", 0.7531, 0.7083, 0.323], ["O", 0.7962, 0.2085, 0.5726], ["O", 0.0061, 0.3916, 0.76], ["O", 0.7083, 0.4296, 0.8419], ["Sc", 0.8228, 0.4802, 0.4332], ["Al", 0.5987, 0.1288, 0.432], ["O", 0.7561, 0.6207, 0.4516], ["O", 0.2152, 0.6733, 0.7609], ["O", 0.465, 0.6944, 0.5974], ["O", 0.7922, 0.445, 0.6165], ["O", 0.1865, 0.8662, 0.4915], ["Al", 0.1199, 0.9544, 0.7808], ["Al", 0.5793, 0.6258, 0.5955], ["Al", 0.1116, 0.5729, 0.4146], ["O", 0.4821, 0.7978, 0.4818], ["O", 0.4555, 0.2059, 0.329], ["O", 0.9807, 0.9606, 0.4935], ["Al", 0.8114, 0.6067, 0.8353], ["O", 0.4027, 0.9066, 0.8034], ["Sc", 0.1636, 0.078, 0.6714], ["O", 0.6398, 0.9946, 0.6445], ["O", 0.9589, 0.8198, 0.3983], ["Al", 0.1728, 0.5026, 0.7791], ["Al", 0.7121, 0.0452, 0.7812], ["O", 0.5398, 0.4531, 0.6097], ["Sc", 0.9636, 0.4236, 0.329], ["Al", 0.6686, 0.0398, 0.5822], ["O", 0.2733, 0.4807, 0.6621], ["O", 0.7086, 0.0963, 0.4695], ["O", 0.0581, 0.0089, 0.2244], ["O", 0.1164, 0.1517, 0.7381], ["Sc", 0.1126, 0.9325, 0.5472], ["O", 0.495, 0.9811, 0.5634], ["O", 0.1003, 0.6422, 0.3514], ["O", 0.9527, 0.5978, 0.8137], ["O", 0.8358, 0.1854, 0.218], ["O", 0.0015, 0.1346, 0.4091], ["Al", 0.9035, 0.7232, 0.3444], ["Al", 0.5865, 0.5525, 0.4752], ["O", 0.7559, 0.2758, 0.3069], ["Al", 0.0479, 0.9755, 0.2872], ["Al", 0.1302, 0.6975, 0.8131], ["O", 0.8597, 0.1134, 0.7385], ["O", 0.0218, 0.505, 0.5862], ["Al", 0.711, 0.3578, 0.6743], ["Sc", 0.6547, 0.4224, 0.5522], ["Al", 0.0315, 0.1308, 0.4707], ["O", 0.1504, 0.9178, 0.7195], ["O", 0.4381, 0.7099, 0.7199], ["Sc", 0.2374, 0.6037, 0.6122], ["O", 0.8335, 0.3106, 0.6809], ["O", 0.5097, 0.7653, 0.3416], ["Al", 0.1868, 0.8148, 0.3362], ["O", 0.2043, 0.4316, 0.5689], ["Al", 0.9671, 0.6237, 0.6199], ["Al", 0.5194, 0.9229, 0.3272], ["O", 0.9065, 0.6913, 0.6651], ["Al", 0.3449, 0.2501, 0.4823], ["O", 0.9603, 0.9742, 0.6687], ["O", 0.9565, 0.9246, 0.7865], ["O", 0.4938, 0.1554, 0.8477], ["Al", 0.3836, 0.5363, 0.7132], ["O", 0.3717, 0.9053, 0.6891], ["O", 0.556, 0.052, 0.3717], ["Al", 0.1506, 0.383, 0.5081], ["O", 0.9669, 0.2446, 0.3147], ["Sc", 0.1037, 0.6683, 0.5197], ["Sc", 0.8206, 0.3853, 0.7871], ["O", 0.5359, 0.5448, 0.7056], ["O", 0.7862, 0.3755, 0.5001], ["O", 0.0147, 0.6171, 0.4533], ["Sc", 0.4261, 0.2646, 0.6295], ["O", 0.8312, 0.7523, 0.8665], ["Sc", 0.6119, 0.8241, 0.6824], ["O", 0.1679, 0.5694, 0.8426], ["Al", 0.462, 0.8089, 0.5498], ["O", 0.3404, 0.8293, 0.3106], ["Al", 0.3919, 0.8243, 0.7471], ["O", 0.5335, 0.233, 0.5703], ["Sc", 0.7233, 0.8468, 0.3441], ["Al", 0.3694, 0.6405, 0.4527], ["Al", 0.3461, 0.0109, 0.8225], ["O", 0.9797, 0.2481, 0.5], ["Al", 0.9495, 0.2725, 0.7096], ["O", 0.6794, 0.9936, 0.2999], ["Al", 0.2805, 0.99, 0.4458], ["O", 0.2788, 0.4354, 0.7645], ["O", 0.8419, 0.5399, 0.3484], ["O", 0.1662, 0.8646, 0.8263], ["O", 0.4531, 0.0594, 0.4689], ["O", 0.6406, 0.6138, 0.5366], ["Al", 0.6624, 0.9159, 0.4779], ["O", 0.4522, 0.3519, 0.8963], ["O", 0.2827, 0.7259, 0.5529], ["O", 0.4527, 0.554, 0.4472], ["O", 0.4715, 0.363, 0.7873], ["O", 0.192, 0.5324, 0.4748], ["Al", 0.8257, 0.2458, 0.506], ["O", 0.721, 0.1949, 0.8028], ["O", 0.1365, 0.6882, 0.6491], ["Al", 0.8047, 0.1583, 0.282], ["Al", 0.6095, 0.2232, 0.3439], ["O", 0.5608, 0.2004, 0.6688], ["Al", 0.8642, 0.8131, 0.4491], ["O", 0.0019, 0.7297, 0.5639], ["O", 0.9114, 0.9834, 0.3151], ["O", 0.6731, 0.9177, 0.544], ["O", 0.164, 0.1199, 0.3269], ["O", 0.2072, 0.965, 0.62], ["Al", 0.2979, 0.2548, 0.7599], ["O", 0.7391, 0.8613, 0.4336], ["Al", 0.5411, 0.0417, 0.6828], ["O", 0.7135, 0.4299, 0.7329], ["Al", 0.9015, 0.3469, 0.6152], ["O", 0.0542, 0.8271, 0.3047], ["O", 0.9672, 0.4121, 0.4002], ["O", 0.2575, 0.9504, 0.3795], ["Al", 0.7767, 0.8163, 0.796], ["Al", 0.1809, 0.3376, 0.6236], ["O", 0.2121, 0.5178, 0.3082], ["H", 0.2348, 0.4576, 0.2913], ["H", 0.7532, 0.5056, 0.3334], ["H", 0.1256, 0.0176, 0.2009], ["H", 0.8999, 0.1621, 0.2047], ["H", 0.9011, 0.8131, 0.889], ["H", 0.4933, 0.4439, 0.9079], ["H", 0.5791, 0.1565, 0.8375], ["H", 0.1404, 0.5273, 0.8752]]}, "definitions": "The barrier for holes is the channel's valence edge less the insulator's, and that for electrons is the insulator's conduction edge less the channel's. By our own rule, the glass's valence edge passes over one filled level for every 20 anions, which in oxides usually puts it 0.2 to 0.7 eV under the highest, and with nitrogen can put it further. Its conduction edge passes over up to as many empty levels that are spread over fewer than ten atoms.", "run_times": ["r²SCAN and HSE06 on the channel in our DFT code, 2 runs (3 to 12 atoms): 24 to 45 s each on 16 vCPUs (AMD EPYC, Intel Xeon).", "melt, quench and vibrations of the glass with PET-MAD, 6 runs (125 atoms): 2,991 to 3,122 s each on 4 vCPUs (AMD EPYC).", "r²SCAN relaxation of the glass in our DFT code, 6 runs (125 atoms): 108 to 453 s each on 16 vCPUs (AMD EPYC, Intel Xeon).", "levels of the glass in our DFT code, once with HSE06 and twice with dielectric-dependent PBE0, 6 runs (125 atoms): 178 to 411 s each on 16 vCPUs (AMD EPYC, Intel Xeon).", "melt and quench of the film with PET-MAD, 16 runs (152 atoms): 2,308 to 3,425 s each on 4 vCPUs (AMD EPYC).", "relaxation of the sheet on the film with PET-MAD and D3, 16 runs (188 atoms): 581 to 938 s each on 4 vCPUs (AMD EPYC).", "r²SCAN+rVV10 relaxation of the stack in our DFT code, 16 runs (188 atoms): 78 to 265 s each on 16 vCPUs (AMD EPYC, Intel Xeon)."]}